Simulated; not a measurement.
{"formula": "Mn4NiIrAl2", "space_group": "P-4m2", "property": "optical response and colour of a metal", "method": {"name": "r²SCAN", "program": "dft", "known_error": "In our tests on 21 metals, its reflectance near 633 nm missed the measured one by 4 percentage points in the median, but by 19 to 28 in copper, TiN and AuAl₂, and in an earlier test by 38 in VN."}, "notes": ["The spectrum is that of independent particles, without local fields or spin–orbit coupling. The free electrons' damping isn't calculated, but taken as 0.1 eV. The transitions between bands are smeared by 0.1 eV, and their lifetimes, which would smooth peaks and dips, are left out.", "A reflectance is a flat surface's at normal incidence, and the colour is that of its mirror reflection in daylight. They and ε are means over polarisations. The film is free-standing and has that mean ε, and the sunlight is AM1.5G. The sphere is far smaller than the wavelength, and a value for a range is a mean over photon energy. The dip is the lowest clear local minimum from 390 to 750 nm, and its place is only rough.", "These are the figures of the magnetic order that is given, and can change much with that order. The plasma energy and colour can be far off if the moments are false.", "The lowest plasmon is taken as the first energy at which ε₁ rises through zero with an ε₂ under 2, or under 5 if that zero is sharp. The strongest peak of energy loss can lie far higher. Over 8 eV ε₁ often grazes zero, so the plasmon can be many eV wide, and another zero could have counted. Its energy hasn't been tested against measurement.", "The remaining notes are on the crystal's structure and ground state.", "A non-collinear magnetic order, of which none was calculated, may be lower.", "r²SCAN can give a metal moments that are too large, or that the real one lacks, and can choose the wrong order.", "r²SCAN's large moments on Mn made several metals' volumes over 5% too large in our tests."], "values": {"unscreened_plasma_energy_of_free_electrons_eV": 3.98, "least_unscreened_plasma_energy_over_polarisations_eV": 2.89, "polarisation_of_plasmon_and_onset": "across c", "lowest_plasmon_eV": 17.07, "interband_onset_eV": null, "reflectance_percent": {"450 nm": 45, "550 nm": 44, "633 nm": 48, "650 nm": 49}, "permittivity_at_633_nm": {"ε1": 3.9, "ε2": 18}, "dip_in_reflectance": {"wavelength_nm": 540, "reflectance_percent": 44}, "interband_ε2": {"0.5 eV": 42, "0.75 eV": 32, "1 eV": 20, "1.25 eV": 18, "1.5 eV": 17, "2 eV": 17, "3 eV": 15, "5 eV": 8.0}, "colour_CIELAB": {"L*": 73, "a*": 2, "b*": 0, "C*": 2}, "sunlight_absorbed_by_an_opaque_piece_percent": 48, "daylight_through_a_10_nm_film_percent": 28, "width_of_hyperbolic_range_eV": 0.0, "absorption_of_a_small_sphere_in_water_um2_per_um3": {"400 to 700 nm": 13, "700 to 1350 nm": 6.6}, "mean_interband_ε2_from_800_to_2500_nm": 24}, "structure": {"cell": {"a": 4.303, "c": 5.764}, "sites": [["Mn", "1a", 0, 0, 0], ["Mn", "1c", 0.5, 0.5, 0.5], ["Mn", "2g", 0, 0.5, 0.2352], ["Ni", "1b", 0.5, 0.5, 0], ["Ir", "1d", 0, 0, 0.5], ["Al", "2g", 0, 0.5, 0.7555]], "relaxed_in": "r²SCAN", "starting_structure": "a calculated one from the Open Quantum Materials Database"}, "ground_state": {"method": "r²SCAN", "program": "dft", "energy_above_hull_meV_per_atom": 18, "magnetic_order": "ferrimagnetic"}, "notes_on_the_results": {"notes": ["The free electrons' plasma energy is 3.98 eV (4.4 across c and 2.9 along c). The plasmon is given for light polarised across c, where the crystal conducts best. That polarisation's ε₁ first rises through zero at 1.44 eV, but with an ε₂ of 16 that is too damped to count as a plasmon. The lowest zero that is sharp, or has little loss, is the plasmon at 17.07 eV.", "For light polarised across c, the ε₂ of the transitions between bands is already over 1 at 0.3 eV, the lowest energy that is looked at, so no onset is given. A clear window, in which it stays under 1 just above the plasmon, is looked for only where the plasmon lies under 5 eV.", "At 633 nm, depending on the polarisation, it reflects 47% across c and 51% along c, a contrast of 4 points.", "The absorption of a small sphere of it in water has no strong, clear peak between 0.5 and 5 eV, but rises to 62 μm² per μm³ by 5 eV. The sphere's plasmon needs ε₁ near −3.5 and a small ε₂.", "From 0.93 eV to 1.44 eV, ε₁ is negative for one polarisation and positive for another, and that is the widest of several such stretches. But to count as hyperbolic it has to be larger in size than ε₂ in both, and no such range is 0.05 eV wide. Within that stretch it comes nearest at 1.06 eV, where ε is −7.2 + 23i across c and 5.7 + 18i along c."]}, "run_times": {"this_property": ["r²SCAN single point with independent-particle optics (8 atoms, 768 k-points, 384-point k-mesh for the optics, 116 bands, k·p interpolation between the k-points, spin-polarised): 1.7 min on 4 vCPUs (AMD EPYC)."]}}